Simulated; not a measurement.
{"formula": "HgZr2Br4", "space_group": "C2/m", "property": "orbital make-up of the electronic states", "method": {"name": "r²SCAN+rVV10, with Löwdin's projections of the states", "program": "our DFT code", "known_error": "In our tests on 61 crystals, our DFT code and VASP agreed within 0.05 eV on a centre and 1 point on a share nine times in ten, but another choice of orbitals often changes a share by 10 to 60% of itself, and typically moves a centre by 0.1 eV, or by 0.3 for an early metal's d and 0.7 for a metal's p."}, "notes": ["Our DFT code projects the states on free atoms' orbitals, made orthogonal by Löwdin's method, and our own script averages over energy, so counts and shares are approximate.", "A shell's centre is the mean energy of the middle 80% of its filled states, over all its element's atoms, and its marks are the means around their 10% and 90% points. Its count includes its share of the bonds, so a formally empty shell has one too.", "Energies are from the valence-band top, and states are counted down to −17 eV. A shell may have gaps between its marks, so its centre is a mean and needn't be a level. Weight in a distant band can pull a mark far out, and the centre too.", "The shares of the highest filled and the lowest empty state are means over any states that are degenerate with them. Those within 0.3 eV can differ, since a flatter band nearby can outweigh that state.", "The rest of the states lies in shells that aren't named, such as most elements' outer s, or in no orbital, as between the atoms. Most metals' empty p shells aren't projected on, so their neighbours' counts and shares take in part of that weight.", "These states are calculated without spin–orbit coupling, which would split Br 4p and Hg 5d."], "caution": "The crystal's structure or ground state is in some doubt; see the notes after the results.", "structure": {"cell": {"a": 18.86, "b": 3.464, "c": 6.436, "beta": 90.46}, "sites": [["Hg", "2a", 0, 0, 0], ["Zr", "4i", 0.253, 0, 0.3052], ["Br", "4i", 0.1407, 0, 0.5741], ["Br", "4i", 0.3319, 0, 0.9259]], "relaxed_in": "r²SCAN+rVV10", "starting_structure": "a calculated one from the Alexandria database"}, "values": {"filled_shells": {"Hg 5d": {"electrons_per_atom": 10.0, "centre_eV": -5.81, "lower_mark_eV": -6.1, "upper_mark_eV": -5.5}, "Zr 4d": {"electrons_per_atom": 3.0, "centre_eV": -2.44, "lower_mark_eV": null, "upper_mark_eV": -0.3}, "Br 4p": {"electrons_per_atom": 5.3, "centre_eV": -4.78, "lower_mark_eV": -6.1, "upper_mark_eV": -3.5}}, "shares_within_0.3_eV_of_the_valence_band_top_percent": {"Zr 4d": 77, "Br 4p": 13, "the rest": 10}, "shares_within_0.3_eV_of_the_conduction_band_bottom_percent": {"Zr 4d": 89, "Br 4p": 8, "the rest": 3}, "shares_of_the_highest_filled_state_percent": {"Zr 4d": 74, "Br 4p": 15, "the rest": 11}, "shares_of_the_lowest_empty_state_percent": {"Zr 4d": 91, "Br 4p": 6, "the rest": 3}}, "ground_state": {"method": "r²SCAN+rVV10", "program": "our DFT code", "energy_above_hull_meV_per_atom": 81, "magnetic_order": "none"}, "notes_on_the_results": {"notes": ["Part of Zr 4d lies far down, among the s bands, which pull its lower mark down to −8.2 eV, so that isn't given as a value.", "The remaining notes are on the crystal's structure and ground state.", "The crystal's relaxation moved far from the starting structure.", "At its size, the gap in r²SCAN+rVV10 is typically 20 to 40% too narrow, by our tests, and can be under half the real one."]}, "run_times": {"this_property": ["Our DFT code, r²SCAN+rVV10 single point with density of states (7 atoms, 405 k-points, 2,304-point k-mesh for the density of states): 28 s on 16 vCPUs (AMD EPYC)."]}}